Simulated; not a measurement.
{"fragment": "N2", "formula": "N2", "face": "C54-TiSi₂(111)", "about": "Part of a network of reactions for the thermal atomic layer deposition of TiSi2 on itself. The slab was cut from the crystal at rev-vdW-DF2's lattice (a = 4.805, b = 8.267, c = 8.541 Å), and is 6.9 Å thick, with its lowest 42% of atoms held and Si outermost. In rev-vdW-DF2 it had the lowest surface energy of 26 endings of 9 low-index faces that aren't polar, each in its smallest cell, at chemical potentials midway between those of the film's equilibria with its two neighbouring solids. In rev-vdW-DF2's tests of this slab with Cl, CO and an adatom, a finer k-mesh than the energies' moved an energy of adsorption by up to 0.01 eV (1.1%), a wider cell (where the site was the same) by 0.006 eV (0.5%), and more held layers by 0.04 eV (3.5%), where the percentages are of those energies' mean size. The film is taken to be this form of the crystal, though it may grow in another, or be amorphous.", "method": "Plane-wave PAW DFT. rev-vdW-DF2 made the structures and vibrations, from starts that learned potentials proposed, and r²SCAN+rVV10, optB88-vdW and RPBE are single points on those structures. optB88-vdW is close kin to rev-vdW-DF2, so their agreement shows little, and RPBE has no dispersion, so it binds large fragments too weakly. A star marks what is adsorbed. Each fragment is alone in its cell on a clean face, where a film that grows is crowded and rough. Energies are electronic, with no zero-point energy unless they say so. The slab is Ti24Si48, with its lowest 30 atoms held, in a cell of 1.36 nm² by 22.5 Å, with a dipole correction. Its k-mesh is 2×2 shifted for structures and 3×3 for energies, which are extrapolated from a Gaussian smearing of 0.2 eV. Each energy had a search for lower electronic states. rev-vdW-DF2's also tested for a magnet, and the other methods have spin only where it found one. Free molecules and solids were relaxed in rev-vdW-DF2 too, in cells and meshes of their own, and each method has one cutoff for them and the slab. Atoms count as bonded within 1.22 times the sum of their covalent radii plus 0.1 Å, and hollows of different stacking aren't told apart. Wavenumbers are with the slab held still, so by the reduced mass the stretch of a bond to one of its atoms is too low, by up to about half where that atom is much the lighter.", "search": "The learned potential PET-MAD relaxed 40 starts, which were made by docking it at random sites. It then tried 16 changes to the lowest. Another learned potential relaxed 48 more starts. DFT relaxed 5 of the proposed structures.", "known_errors": ["Against 9 binding energies of H, O and small molecules on Ru, Rh and Ir, derived from measurements, the mean absolute error was 0.33 eV (29% of the mean size) in rev-vdW-DF2, 0.49 (43%) in r²SCAN+rVV10, 0.33 (29%) in optB88-vdW and 0.29 (25%) in RPBE. In rev-vdW-DF2, all of them were too strong. RPBE's error is mostly that of NH₃ and two alkanes, which it binds too weakly or not at all. In rev-vdW-DF2, 7 differences between them of over 0.2 eV (0.61 on average) were 25% off, and 100% had the right sign. So rev-vdW-DF2 missed our pass mark (0.2 eV and 25%, with differences under 50% off and 85% right in sign). Trends between faces are barely tested. No measured case had a halogen, a precursor or a large ligand, or was on Mo or a compound.", "A random 75 early fragments were searched again, about three times as hard and from another seed. In rev-vdW-DF2 that found a state over 0.1 eV lower (3% of a mean formation energy) in 6 of them, by at most 0.8 eV. The larger ones among them had had about 50 to 65 starts on PET-MAD, where later ones have 112."], "adsorption_energy_eV": {"reaction": "N2(g) → N2*", "rev-vdW-DF2": -0.35, "r²SCAN+rVV10": -0.34, "optB88-vdW": -0.35, "RPBE": 0.09, "range": "0.44 eV, 156% of their mean size (0.01 eV without RPBE)", "signs": "differ, but only by RPBE's"}, "formation_energy_eV": {"reaction": "2 NH3(g) → N2* + 3 H2(g)", "rev-vdW-DF2": 1.33, "r²SCAN+rVV10": 1.65, "optB88-vdW": 1.2, "RPBE": 1.7, "range": "0.50 eV, 34% of their mean size (0.45 eV without RPBE)", "signs": "agree"}, "desorption": {"about": "Whole, by detailed balance with an ideal gas, assuming that every collision sticks with no barrier, on 15 sites a nm². It may react sooner. The adsorbate's atoms vibrate harmonically on a rigid slab, with imaginary modes and those under 50 cm⁻¹ raised to that, which understates the entropy of what is loosely bound.", "°C": [200, 300, 400], "rev-vdW-DF2_zero_point_change_on_adsorbing_eV": 0.06, "free_energy_of_adsorption_at_10_Pa_eV": {"rev-vdW-DF2": [0.76, 0.98, 1.2], "r²SCAN+rVV10": [0.77, 0.99, 1.21], "optB88-vdW": [0.76, 0.98, 1.2]}, "log10_rate_constant_per_s": {"rev-vdW-DF2": [12.2, 12.7, 13.1], "r²SCAN+rVV10": [12.4, 12.8, 13.2], "optB88-vdW": [12.3, 12.8, 13.1], "range": [0.2, 0.1, 0.1]}, "unbound_at_this_structure_or_too_weakly_bound_for_a_rate_in": ["RPBE"]}, "in_rev-vdW-DF2": {"bonded": "N to 1 Ti", "bonds_to_the_slab_Å": {"N2–Ti(s)": [2.16]}, "own_bonds_Å": {"N1–N2": 1.12}, "bader_charge_e": -0.28, "bader_charges_e": {"N1": 0.03, "N2": -0.31}, "work_function_eV": {"clean": 4.68, "with_it": 4.73}, "d_band_centre_of_the_bonded_atoms_when_clean_eV": 1.13, "largest_move_of_a_slab_atom_Å": 0.15, "wavenumbers_cm-1": "71 100 238 338 368 2128", "poses_and_their_eV_above_it_on_the_structures_mesh": [["N to 1 Ti", 0.0], ["N to 1 Si and 2 Ti; N to 1 Si and 1 Ti", 0.16], ["no bond to the slab", 0.24]], "structure_Å": "N1 0.00 0.00 2.36; N2 -0.19 0.09 1.26; Ti(s) -0.54 0.32 -0.86"}, "run_times": ["a search for a fragment's poses with the learned potential PET-MAD (74 atoms): 244 s on 16 vCPUs (AMD EPYC).", "relaxations with a learned potential, and not DFT (74 atoms): 8 s on one shared H100.", "rev-vdW-DF2 relaxation of a slab, 6 runs (72 to 74 atoms): 25 to 136 s each on 16 vCPUs (AMD EPYC).", "rev-vdW-DF2 single point on a slab, with a search for lower electronic states, 3 runs (72 to 74 atoms): 15 to 208 s each on 16 vCPUs (AMD EPYC).", "r²SCAN+rVV10 single point on a slab, with a search for lower electronic states, 2 runs (72 to 74 atoms): 68 to 123 s each on 16 vCPUs (AMD EPYC).", "optB88-vdW single point on a slab, with a search for lower electronic states, 2 runs (72 to 74 atoms): 23 to 49 s each on 16 vCPUs (AMD EPYC).", "RPBE single point on a slab, with a search for lower electronic states, 2 runs (72 to 74 atoms): 28 to 31 s each on 16 vCPUs (AMD EPYC).", "rev-vdW-DF2 force constants of an adsorbate by finite differences in the DFT code (74 atoms): 145 s on 16 vCPUs (AMD EPYC)."]}